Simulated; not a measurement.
{"what": "the Si 2p XPS line at a defect", "defect": "a vacancy of Si", "place": "4.7 Å into the Si from interface 1, Si(110) under SiO₂", "stack": "SiO₂ on Si(110)", "series": ["XPS lines: the Si vacancy in a stack of SiO₂ on Si(110), by its depth at interface 1, Si(110) under SiO₂"], "model": "The clean cell has 231 atoms and is 10.9 × 11.5 Å in the plane. It repeats 19 Å of Si and 12 Å of amorphous SiO₂, with no vacuum. In the plane the Si has r²SCAN's lattice constant (a = 5.444 Å). The film is one small, fully bonded network of about 2.3 g/cm³, which stands in for the glass. The channel's atoms with one, two and three bonds to O number 10, 1 and 0 at interface 1, and 10, 0 and 0 at interface 2. The cell is one of 48 networks that were annealed by switching bonds under a model of springs, with six H atoms on chosen sorts of site. The learned potential PET-MAD relaxed the lowest, and r²SCAN chose among eight for a low energy, a clean gap, a small field in the channel and a usual density. The cell was aged until 47 anneals and pushes with PET-MAD proposed nothing that r²SCAN put 0.01 eV lower. r²SCAN then relaxed its atoms and its period. A real interface has many local structures, and this is only one.", "method": "XPS binding energies by ΔSCF in VASP 6.6.1, with plane waves to 420 eV and PAW potentials, in the screened hybrid HSE06, the meta-GGA r²SCAN and the GGA PBEsol, each self-consistent. A binding energy is the total energy with one core electron taken from one atom, less the ground state's, with the atoms held. The valence electrons relax about the hole. The hole is spherical and has no spin, and the other core electrons are frozen, so there are no multiplets, spin–orbit splittings, satellites or widths. The structures were relaxed beforehand in our DFT code's HSE06. The runs have the one k-point (¼, ¼, ¼). The electron leaves the cell, and the hole's periodic images are removed by this study's own solution of Komsa and Pasquarello's model, with the layers' calculated optical permittivities. That leaves a lone hole at its nearest interface, with the thick layer on each side going on for ever, and with any layer of under 8.5 Å between them as it is. No layer has free carriers. The defect has the lowest form that a search found near its site, from starts that were built by rule or proposed by learned potentials. It's named as it was built, and its bonds show what it became. Only a few of the added and near atoms have a hole. Most near ones were picked for a bond to an added atom or for the largest change of their potential in our DFT code, so they aren't typical. Each charge has the spin that a search for lower electronic states found in our DFT code, and keeps it with the hole. Of the charges that stayed at the defect, those given are up to three that HSE06 has lowest as the Fermi level crosses the gap of Si, with the one at its top, and the neutral one of a bare O vacancy. None under −4 was tried, and those over +4 only for some impurities and added protons. The defect's own images are removed by that model too, with static permittivities, and its cell is lined up with the clean stack at the far atoms. The PAW files are H, O and Si_GW. VASP's warning from BRMIX comes once, as a charged cell's run starts from neutral atoms' densities, and is harmless there. Where mixing didn't settle, a run went on by direct minimisation, and any error from FEXCP is that first try's.", "known_errors": "Against measurements, this study's HSE06 values (r²SCAN's at metals) were off on average by 0.32 eV (28.4%) in 55 shifts of atoms at interfaces or defects (with the right sign in 50 of the 51 of 0.3 eV or more), 0.33 eV (12.1%) in 16 shifts between layers (with the right sign in 16 of the 16 of 0.3 eV or more) and 0.42 eV (42% of a typical shift of 1 eV) in 38 lines counted from another element's or from a metal's Fermi level. Our marks are 25% with nine right signs in ten for each of the first two groups, and 0.5 eV for the third. By those, the first misses. Without GeO₂'s values, whose miss led us to change Ge's PAW file, the first group was 0.29 eV (26.6%) off, and the first misses. 49 more measured values have no calculated one. A measured peak's assignment to a bonding is itself often inferred, and some were measured on another shell, as Ga's and Ge's 3d. Of the shifts in the first two groups, Si's 36 were 0.20 eV (10.8%) off. As a test of the frozen core, HSE06's shifts between gas molecules were set against all-electron ΔSCF in PySCF: Si 2p was, on average over 5 shifts, 0.26 eV (12%) too large. In r²SCAN, a cell of twice the area moved six shifts in three clean stacks by up to 0.04 eV (4% of a shift of 1 eV), and a 4 × 4 mesh of k-points by up to 0.01. A shift between two layers includes this model's interface dipole. Its error can only be judged from the band offsets, which have the functional's own error too. In our DFT code's HSE06 its barrier for holes from Si into amorphous SiO₂, as a mean over its interfaces, is 0.91 eV (20%) under the median of 4 laboratories' measurements. Over this study's defects the size checks average 0.02, 0.03 and 0.07 eV at charges 0, ±1 and ±2 (about 9, 3 and 6% of the initial-state changes), though far-reaching forms have none. At ±3 and ±4, where few have one, the correction for the defect's images averages 0.4 eV (25%). No higher charge has one, so those are the least sure. ", "notes": ["In HSE06, r²SCAN and PBEsol the hole on Si94 in charge −1 moves the unpaired electrons among the defect's atoms, which is counted in its screening, though sudden photoemission need not do that.", "In HSE06 and r²SCAN the hole on Si100 in charge −1 moves the unpaired electrons among the defect's atoms, which is counted in its screening, though sudden photoemission need not do that.", "An unpaired electron splits the lines of the atoms that it lies on, and the values are of the mean."], "conventions": "A shift is positive where the binding energy is higher, and counts from a layer's mean line in the clean stack: Si 2p from that of the Si. A mean line is that of the layer's regular inner atoms, with their mean initial state and the mean screening of up to three of them. A shift's initial-state part is that of the core's Kohn–Sham level in the ground state, and its final-state part is the rest, which comes from how the hole is screened. Each binding energy is calculated as a difference from the same line in a gas, and put on an absolute scale by the measured Si 2p at 107.3 eV in SiH₄ (as given in Ozaki, arXiv:1607.05544, 2016). A shift uses no measured value. The valence edge of Si is its bulk's, at the layer's middle in the clean stack, in each functional's own bands, and a crystal's includes spin–orbit coupling. Its distance from this cell's last filled level is our DFT code's, with r²SCAN's for PBEsol. A measurement from the Fermi level is higher by that level's height over the edge. An IAO charge is an atom's charge in our DFT code's intrinsic atomic orbitals, in HSE06, without the hole. Atoms keep their numbers in the clean stack. A depth counts from the plane that divides two layers, which an interface's own atoms can lie on either side of. Both interfaces are Si(110) under SiO₂. Added atoms follow the last. A change is an atom's binding energy with the defect, less its own in the clean stack. Places in Å count from the defect's centre, with z across the layers. A size check is what a cell of twice the area, relaxed again, would add to a line's initial-state part, going by the potential at that atom in our DFT code's HSE06. The values don't include it.", "mean_lines_of_the_clean_stack": [{"line": "Si 2p", "layer": "Si", "inner_atoms": 72, "of_which_a_hole_counts_in_the_mean": 1, "shift_eV": "the zero", "Si 2p binding energy from the valence edge of Si, eV": {"HSE06": 99.14, "r²SCAN": 99.28, "PBEsol": 99.59}, "standard_deviation_of_their_initial_state_shifts_in_PBEsol_eV": 0.04, "slope_of_the_layer's_initial_state_shifts_along_z_in_PBEsol_eV_per_nm": 0.02, "part of the line that is screening by the other layers, in the continuum model, eV": 0.02}, {"line": "Si 2p", "layer": "amorphous SiO₂", "inner_atoms": 17, "of_which_a_hole_counts_in_the_mean": 3, "shift_eV": {"HSE06": 3.9, "r²SCAN": 4.02, "PBEsol": 3.65}, "Si 2p binding energy from the valence edge of Si, eV": {"HSE06": 103.04, "r²SCAN": 103.3, "PBEsol": 103.24}, "standard_deviation_of_their_initial_state_shifts_in_PBEsol_eV": 0.13, "slope_of_the_layer's_initial_state_shifts_along_z_in_PBEsol_eV_per_nm": 0.04, "part of the line that is screening by the other layers, in the continuum model, eV": -0.26}], "the_same_atoms_in_the_clean_stack": [{"atom": "Si94", "place": "4.7 Å into the Si from interface 1", "bonds_angstrom": {"Si84": 2.353, "Si95": 2.353, "Si107": 2.358, "Si91": 2.361}, "iao_charge": 0.0, "Si 2p shift, eV": {"HSE06": 0.07, "r²SCAN": 0.07, "PBEsol": 0.06}, "parts_of_PBEsol's_shift_eV": {"initial_state": 0.04, "final_state": 0.02}}, {"atom": "Si100", "place": "2.8 Å into the Si from interface 1", "bonds_angstrom": {"Si99": 2.36, "Si91": 2.36, "Si104": 2.368, "Si109": 2.37}, "iao_charge": -0.06, "Si 2p shift, eV": {"HSE06": 0.04, "r²SCAN": 0.03, "PBEsol": 0.03}, "parts_of_PBEsol's_shift_eV": {"initial_state": -0.02, "final_state": 0.05}}], "with_the_defect": [{"charge": "0", "net_spin_moment_mu_B": 0, "Fermi levels at which our DFT code's HSE06 has it lowest of the charges that stayed at the defect, in eV over the valence edge of Si where that layer comes nearest, in a gap of 1.13 eV": [0.0, 0.74], "place": "4.8 Å into the Si from interface 1", "atoms_with_a_hole": [{"atom": "Si94", "which": "2.1 Å from the defect's centre", "place": "4.4 Å into the Si from interface 1", "bonds_angstrom": {"Si95": 2.361, "Si107": 2.369, "Si84": 2.514}, "bond_angles_degrees": [98, 101, 109], "iao_charge": 0.0, "Si 2p shift, eV": {"HSE06": 0.31, "r²SCAN": 0.2, "PBEsol": 0.19}, "parts_of_PBEsol's_shift_eV": {"initial_state": 0.6, "final_state": -0.41}, "change_eV": {"HSE06": 0.24, "r²SCAN": 0.14, "PBEsol": 0.12}, "parts_of_PBEsol's_change_eV": {"initial_state": 0.56, "final_state": -0.44}, "size_check_eV": -0.01}, {"atom": "Si100", "which": "2.0 Å from the defect's centre", "place": "3.0 Å into the Si from interface 1", "bonds_angstrom": {"Si104": 2.369, "Si109": 2.37, "Si99": 2.53}, "bond_angles_degrees": [98, 102, 105], "iao_charge": -0.06, "Si 2p shift, eV": {"HSE06": 0.29, "r²SCAN": 0.18, "PBEsol": 0.17}, "parts_of_PBEsol's_shift_eV": {"initial_state": 0.54, "final_state": -0.37}, "change_eV": {"HSE06": 0.26, "r²SCAN": 0.15, "PBEsol": 0.13}, "parts_of_PBEsol's_change_eV": {"initial_state": 0.56, "final_state": -0.43}, "size_check_eV": -0.05}], "near_atoms_angstrom": {"Si100": [1.02, -0.33, 1.73], "Si89": [-0.98, 1.75, -0.37], "Si73": [1.04, 0.36, -1.74], "Si94": [-1.03, -1.78, 0.32], "Si101": [-2.39, 1.76, 1.64], "Si83": [2.53, -1.67, -1.75], "Si84": [-2.49, -1.76, -1.73], "Si99": [2.59, 1.65, 1.74], "Si109": [-0.04, -0.12, 3.84], "Si61": [-0.01, 0.14, -3.85], "Si95": [0.06, -3.86, 0.09], "Si85": [0.03, 3.87, -0.11], "Si80": [-2.66, 1.98, -2.0], "Si77": [2.68, 2.04, -1.95], "Si104": [2.65, -2.03, 2.02], "Si107": [-2.75, -1.98, 1.94], "Si112": [-1.16, 1.96, 3.68]}, "PBEsol's initial-state changes of the near atoms' lines, with no hole, eV": {"Si100 2p": 0.56, "Si89 2p": 0.46, "Si73 2p": 0.45, "Si94 2p": 0.56, "Si101 2p": 0.32, "Si83 2p": 0.3, "Si84 2p": 0.31, "Si99 2p": 0.26, "Si109 2p": -0.08, "Si61 2p": -0.09, "Si95 2p": -0.07, "Si85 2p": -0.08, "Si80 2p": -0.06, "Si77 2p": -0.1, "Si104 2p": -0.06, "Si107 2p": -0.05, "Si112 2p": -0.02}}, {"charge": "−1", "net_spin_moment_mu_B": 1, "hirshfeld_spins_in_dft's_HSE06": {"Si94": 0.25, "Si100": 0.24}, "Fermi levels at which our DFT code's HSE06 has it lowest of the charges that stayed at the defect, in eV over the valence edge of Si where that layer comes nearest, in a gap of 1.13 eV": [0.74, 1.02], "place": "4.8 Å into the Si from interface 1", "atoms_with_a_hole": [{"atom": "Si94", "which": "2.2 Å from the defect's centre", "place": "4.6 Å into the Si from interface 1", "bonds_angstrom": {"Si107": 2.352, "Si95": 2.355, "Si84": 2.403}, "bond_angles_degrees": [102, 105, 107], "iao_charge": -0.14, "Si 2p shift, eV": {"HSE06": -0.92, "r²SCAN": -0.92, "PBEsol": -0.75}, "parts_of_PBEsol's_shift_eV": {"initial_state": -0.35, "final_state": -0.4}, "change_eV": {"HSE06": -0.99, "r²SCAN": -0.99, "PBEsol": -0.81}, "parts_of_PBEsol's_change_eV": {"initial_state": -0.39, "final_state": -0.42}, "size_check_eV": 0.02}, {"atom": "Si100", "which": "2.1 Å from the defect's centre", "place": "3.0 Å into the Si from interface 1", "bonds_angstrom": {"Si109": 2.352, "Si104": 2.358, "Si99": 2.406}, "bond_angles_degrees": [102, 103, 106], "iao_charge": -0.22, "Si 2p shift, eV": {"HSE06": -1.03, "r²SCAN": -1.02, "PBEsol": -0.84}, "parts_of_PBEsol's_shift_eV": {"initial_state": -0.49, "final_state": -0.35}, "change_eV": {"HSE06": -1.07, "r²SCAN": -1.05, "PBEsol": -0.87}, "parts_of_PBEsol's_change_eV": {"initial_state": -0.47, "final_state": -0.4}, "size_check_eV": -0.06}], "near_atoms_angstrom": {"Si73": [0.98, 0.33, -1.67], "Si89": [-0.96, 1.68, -0.36], "Si100": [1.2, -0.1, 1.77], "Si94": [-1.19, -1.8, 0.13], "Si101": [-2.39, 1.74, 1.64], "Si83": [2.49, -1.68, -1.72], "Si84": [-2.62, -1.86, -1.8], "Si99": [2.72, 1.76, 1.85], "Si61": [-0.04, 0.11, -3.81], "Si109": [0.04, -0.07, 3.82], "Si85": [0.02, 3.82, -0.09], "Si77": [2.65, 2.01, -1.9], "Si95": [-0.01, -3.84, 0.06], "Si80": [-2.67, 1.94, -1.98], "Si104": [2.67, -1.93, 2.04], "Si107": [-2.75, -1.99, 1.88], "Si112": [-1.14, 1.98, 3.66]}, "PBEsol's initial-state changes of the near atoms' lines, with no hole, eV": {"Si73 2p": 0.23, "Si89 2p": 0.21, "Si100 2p": -0.47, "Si94 2p": -0.39, "Si101 2p": 0.02, "Si83 2p": 0.05, "Si84 2p": -0.25, "Si99 2p": -0.31, "Si61 2p": -0.32, "Si109 2p": -0.48, "Si85 2p": -0.33, "Si77 2p": -0.3, "Si95 2p": -0.38, "Si80 2p": -0.3, "Si104 2p": -0.43, "Si107 2p": -0.41, "Si112 2p": -0.36}}, {"charge": "−2", "net_spin_moment_mu_B": 0, "Fermi levels at which our DFT code's HSE06 has it lowest of the charges that stayed at the defect, in eV over the valence edge of Si where that layer comes nearest, in a gap of 1.13 eV": [1.03, 1.13], "place": "4.8 Å into the Si from interface 1", "new_bonds_angstrom": {"Si73–Si89": 2.58}, "broken_bonds_angstrom": {"Si61–Si73": 2.68}, "atoms_with_a_hole": [{"atom": "Si94", "which": "2.1 Å from the defect's centre", "place": "4.9 Å into the Si from interface 1", "bonds_angstrom": {"Si95": 2.353, "Si84": 2.355, "Si107": 2.417}, "bond_angles_degrees": [99, 102, 108], "iao_charge": -0.13, "Si 2p shift, eV": {"HSE06": -1.03, "r²SCAN": -1.02, "PBEsol": -0.86}, "parts_of_PBEsol's_shift_eV": {"initial_state": -0.71, "final_state": -0.15}, "change_eV": {"HSE06": -1.1, "r²SCAN": -1.09, "PBEsol": -0.93}, "parts_of_PBEsol's_change_eV": {"initial_state": -0.75, "final_state": -0.18}, "size_check_eV": 0.01}, {"atom": "Si100", "which": "2.1 Å from the defect's centre", "place": "3.2 Å into the Si from interface 1", "bonds_angstrom": {"Si99": 2.357, "Si104": 2.37, "Si109": 2.412}, "bond_angles_degrees": [98, 103, 105], "iao_charge": -0.17, "Si 2p shift, eV": {"HSE06": -1.04, "r²SCAN": -1.02, "PBEsol": -0.87}, "parts_of_PBEsol's_shift_eV": {"initial_state": -0.76, "final_state": -0.11}, "change_eV": {"HSE06": -1.08, "r²SCAN": -1.05, "PBEsol": -0.9}, "parts_of_PBEsol's_change_eV": {"initial_state": -0.74, "final_state": -0.16}, "size_check_eV": -0.02}], "near_atoms_angstrom": {"Si73": [0.71, 0.04, -0.96], "Si89": [-1.07, 1.77, -0.29], "Si94": [-1.13, -1.77, -0.16], "Si100": [1.4, 0.03, 1.6], "Si83": [2.47, -1.75, -1.67], "Si101": [-2.45, 1.84, 1.68], "Si77": [2.48, 1.79, -1.75], "Si61": [-0.02, 0.02, -3.54], "Si109": [0.11, 0.0, 3.64], "Si107": [-2.64, -1.88, 1.73], "Si84": [-2.7, -1.93, -1.91], "Si95": [-0.01, -3.83, 0.01], "Si85": [0.0, 3.85, -0.07], "Si80": [-2.72, 1.94, -1.97], "Si104": [2.73, -1.89, 2.01], "Si99": [2.84, 1.86, 1.89], "Si112": [-1.11, 2.04, 3.64]}, "PBEsol's initial-state changes of the near atoms' lines, with no hole, eV": {"Si73 2p": 0.35, "Si89 2p": -0.51, "Si94 2p": -0.75, "Si100 2p": -0.74, "Si83 2p": -0.47, "Si101 2p": -0.33, "Si77 2p": -0.66, "Si61 2p": -0.72, "Si109 2p": -0.51, "Si107 2p": -0.44, "Si84 2p": -0.66, "Si95 2p": -0.65, "Si85 2p": -0.62, "Si80 2p": -0.6, "Si104 2p": -0.65, "Si99 2p": -0.68, "Si112 2p": -0.54}}], "agreement_of_the_functionals_on_the_changes": {"margin": 0.1, "all methods": {"on_each_atom's_sign": {"agree": 6, "disagree": 0}, "on_each_pair's_order": {"agree": 8, "disagree": 0, "too_close_to_tell": 7}}, "r²SCAN against HSE06": {"on_each_atom's_sign": {"agree": 6, "disagree": 0}, "on_each_pair's_order": {"agree": 8, "disagree": 0, "too_close_to_tell": 7}, "mean_difference": -0.025, "mean_absolute_difference_as_percent_of_the_mean_size": 5.7, "mean_absolute_difference_in_changes_between_atoms_as_percent_of_their_mean_size": 9.9}, "PBEsol against HSE06": {"on_each_atom's_sign": {"agree": 6, "disagree": 0}, "on_each_pair's_order": {"agree": 9, "disagree": 0, "too_close_to_tell": 6}, "mean_difference": 0.08, "mean_absolute_difference_as_percent_of_the_mean_size": 20.7, "mean_absolute_difference_in_changes_between_atoms_as_percent_of_their_mean_size": 23.6}}, "median minutes for one hole on 32 CPUs, with each functional starting from the last one's orbitals": {"PBEsol": 3.4, "r²SCAN": 5.0, "HSE06": 16.6}, "run_times": ["single points of the ground state in VASP, in PBEsol, then r²SCAN, then HSE06, 4 runs (230 to 231 atoms): 1,353 to 2,960 s each on 32 vCPUs (AMD EPYC, Intel Xeon).", "single points with a core hole in VASP, in PBEsol, then r²SCAN, then HSE06, 12 runs (230 to 231 atoms): 803 to 3,204 s each on 32 vCPUs (AMD EPYC, Intel Xeon).", "single points with a core hole in VASP, in PBEsol, then r²SCAN, 4 runs (230 atoms): 367 to 1,166 s each on 32 vCPUs (AMD EPYC, Intel Xeon)."]}